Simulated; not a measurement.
{"formula": "YNi4Pt", "space_group": "F-43m", "property": "magnetic ground state among collinear orders", "method": {"name": "r²SCAN", "program": "dft", "known_error": "On metals of V to Ni other than oxides and halides in our tests, it told rightly whether a magnet has a net moment or is an antiferromagnet in 82 of 96, made strong magnets' net moments 14% too large on average, and gave moments to 13 of 22 that have no magnetic order. Its competing phases and elements may have used any of our builds. Put on one zero, their energies agreed within 0.13 meV per atom in nine of ten, but about one magnetic run in fifty ended in another state."}, "notes": ["The moments are spins alone, and a site's is that within a sphere whose radius is about 0.4 of its atom's shortest bond.", "The values with spin–orbit coupling rest on a further run, with no atom moved and the spins started along c. All the others leave it out.", "Moments that are too large can reverse the polarisation's sign, as they do in iron.", "In our tests r²SCAN made most magnetic metals' net moments too large, a few by over half. A weak moment can be several times too large, and even a large one may not be real."], "caution": "Some of these results are doubtful; see the notes after them.", "values": {"magnetic_order": "ferromagnetic", "kind_of_order_is_decided_in_this_method": true, "net_moment_μB_per_formula_unit": 2.01, "magnetisation_T": 0.29, "site_moments_μB": {"Y": -0.08, "Ni": 0.56, "Pt": 0.18}, "spin_polarisation_at_fermi_level_percent": -67, "with_spin_orbit": {"sizes_of_spin_moments_μB": {"Ni": 0.52, "Pt": 0.17}, "net_spin_moment_μB_per_formula_unit": 1.83}, "without_it_on_the_same_k_points": {"sizes_of_spin_moments_μB": {"Ni": 0.54, "Pt": 0.18}, "net_spin_moment_μB_per_formula_unit": 1.91}, "list_of_orders": [{"order": "parallel spins", "energy_meV_per_magnetic_atom": 0}, {"order": "spins opposed in none of the Ni–Ni pairs at 2.39 Å and half at 2.47 Å", "energy_meV_per_magnetic_atom": 13.4}, {"order": "spins opposed in none of the Ni–Ni pairs at 2.39 Å and 2/3 at 2.47 Å (0.4 μB on Ni)", "energy_meV_per_magnetic_atom": 14.5}, {"order": "spins opposed in 2/3 of the Ni–Ni pairs at 2.39 Å and none at 2.47 Å (0.2 μB on Ni)", "energy_meV_per_magnetic_atom": 27}]}, "structure": {"cell": {"a": 6.874}, "sites": [["Y", "4a", 0, 0, 0], ["Ni", "16e", 0.6228, 0.6228, 0.6228], ["Pt", "4c", 0.25, 0.25, 0.25]], "relaxed_in": "r²SCAN", "starting_structure": "a calculated one from the Alexandria database"}, "ground_state": {"method": "r²SCAN", "program": "dft", "energy_above_hull_meV_per_atom": 99}, "notes_on_the_results": {"notes": ["By their coarse meshes of k-points, the list's energies can be several meV off.", "The polarisation is averaged over about 0.1 eV, and is negative since it favours the minority spin.", "The crystal lies 99 meV per atom above another structure of this formula, one built by analogy with a form of LaNi₄Pt, in space group Cmmm.", "This is the lowest state found from eight collinear starts. The list's distances and energies, per Ni, are from rougher runs with fewer k-points, on the structure relaxed from parallel spins. With the two compared states relaxed and with the full k-points, the best other state lies 11.7 meV per Ni higher. The list leaves out the state without moments, which lies at +28."]}}